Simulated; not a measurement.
{"formula": "Ti5In4Al", "space_group": "P4/mmm", "property": "electric field gradients and quadrupole couplings", "method": {"name": "r²SCAN", "program": "dft", "known_error": "In our tests on 74 crystals, none a known magnet or with a U, 83 quadrupole couplings lay typically 10% from the measured ones, but small ones can be far off, and in four salts with nearly degenerate d orbitals Fe's Mössbauer splittings were mostly 1.6 to 3 times too large."}, "notes": ["The gradients are for atoms at rest. Vzz is the tensor's principal value of largest size. A coupling is the size of eQVzz/h, for the isotope's tabulated quadrupole moment Q (Stone, IAEA, INDC(NDS)-0833, 2021). A site's number counts its element's sites in the structure's order.", "Spin–orbit coupling is left out, which can move the gradients at and beside In. In our tests it moved some heavy elements' by next to nothing, and Bi's in Bi₂Se₃ by over half.", "The gradients are those of the magnetic state, whose order, uneven filling of the orbitals or slight distortion can give a site a gradient or an asymmetry that the structure's symmetry forbids. Where it makes a site's atoms differ, the largest is given. An NQR line leaves out the hyperfine field of that order, which would split it.", "The remaining notes are on the crystal's structure and ground state.", "r²SCAN can give a metal moments that are too large, or that the real one lacks, and can choose the wrong order."], "caution": "The crystal's structure or ground state is in some doubt; see the notes after the results.", "structure": {"cell": {"a": 2.943, "c": 21.397}, "sites": [["Ti", "1a", 0, 0, 0], ["Ti", "2g", 0, 0, 0.2051], ["Ti", "2g", 0, 0, 0.4116], ["In", "2h", 0.5, 0.5, 0.1024], ["In", "2h", 0.5, 0.5, 0.3081], ["Al", "1d", 0.5, 0.5, 0.5]], "relaxed_in": "r²SCAN", "starting_structure": "a calculated one from the Alexandria database"}, "values": {"sites": {"Ti1": {"Vzz_1e21_V_per_m2": -2.8, "asymmetry": 0.49, "isotope": "49Ti", "quadrupole_coupling_size_MHz": 16.7, "highest_NQR_line_MHz": 3.49}, "Ti2": {"Vzz_1e21_V_per_m2": -2.88, "asymmetry": 0.33, "isotope": "49Ti", "quadrupole_coupling_size_MHz": 17.2, "highest_NQR_line_MHz": 3.65}, "Ti3": {"Vzz_1e21_V_per_m2": 3.11, "asymmetry": 0.05, "isotope": "49Ti", "quadrupole_coupling_size_MHz": 18.6, "highest_NQR_line_MHz": 3.98}, "In1": {"Vzz_1e21_V_per_m2": -13.4, "asymmetry": 0.11, "isotope": "115In", "quadrupole_coupling_size_MHz": 250, "highest_NQR_line_MHz": 41.7}, "In2": {"Vzz_1e21_V_per_m2": -12.7, "asymmetry": 0.1, "isotope": "115In", "quadrupole_coupling_size_MHz": 237, "highest_NQR_line_MHz": 39.4}, "Al": {"Vzz_1e21_V_per_m2": -2.49, "asymmetry": 0.05, "Vzz_axis": "along c", "isotope": "27Al", "quadrupole_coupling_size_MHz": 8.84, "highest_NQR_line_MHz": 2.65}}}, "ground_state": {"method": "r²SCAN", "program": "dft", "energy_above_hull_meV_per_atom": 5, "magnetic_order": "antiferromagnetic", "kind_of_order_is_decided_in_this_method": false}, "notes_on_the_results": {"notes": ["By Löwdin's projections, Al's p orbital along the axis of Vzz holds 0.99 electrons, and the two across it 0.78 each on average. These counts move charge from anions to cations, so they compare only between sites with like neighbours, and to about 0.03 electron. In our tests such counts followed large changes of a gradient, but not always those of about 10%.", "At Ti1, Ti2, Ti3, In1 and In2, a coarser mesh of k-points may change the gradient by up to a quarter, or by 0.04 × 10²¹ V/m² where it is small.", "The remaining notes are on the crystal's structure and ground state.", "The magnetic order is undecided, since the lowest states are too close to rank with confidence.", "In its magnetic order, a distortion strains the crystal by up to 0.5%, which is averaged out in the structure that is given."]}, "run_times": {"this_property": ["r²SCAN single point with electric field gradients, 2 runs (20 atoms, spin-polarised): 2.9 min (252 k-points) and 4.2 min (512 k-points) on 16 vCPUs (AMD EPYC).", "r²SCAN single point (20 atoms, 288 k-points, spin-polarised): 3.1 min on 16 vCPUs (AMD EPYC).", "Together these used 2.7 vCPU-hours."]}}